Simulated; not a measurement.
{"formula": "Sc2Pd3", "space_group": "Cmcm", "property": "optical response and colour of a metal", "method": {"name": "r²SCAN", "program": "dft", "known_error": "In our tests on 21 metals, its reflectance near 633 nm missed the measured one by 4 percentage points in the median, but by 19 to 28 in copper, TiN and AuAl₂, and in an earlier test by 38 in VN."}, "notes": ["The spectrum is that of independent particles, without local fields or spin–orbit coupling. The free electrons' damping isn't calculated, but taken as 0.1 eV. The transitions between bands are smeared by 0.1 eV, and their lifetimes, which would smooth peaks and dips, are left out.", "A reflectance is a flat surface's at normal incidence, and the colour is that of its mirror reflection in daylight. They and ε are means over polarisations. The film is free-standing and has that mean ε, and the sunlight is AM1.5G. The sphere is far smaller than the wavelength, and a value for a range is a mean over photon energy. The dip is the lowest clear local minimum from 390 to 750 nm, and its place is only rough.", "The lowest plasmon is taken as the first energy at which ε₁ rises through zero with an ε₂ under 2, or under 5 if that zero is sharp. The strongest peak of energy loss can lie far higher. Over 8 eV ε₁ often grazes zero, so the plasmon can be many eV wide, and another zero could have counted. Its energy hasn't been tested against measurement."], "structure": {"cell": {"a": 15.012, "b": 4.8, "c": 4.752}, "sites": [["Sc", "8g", 0.1086, 0.2352, 0.25], ["Pd", "4c", 0, 0.7325, 0.25], ["Pd", "8g", 0.1972, 0.7169, 0.25]], "relaxed_in": "r²SCAN", "starting_structure": "a calculated one from the Alexandria database"}, "values": {"unscreened_plasma_energy_of_free_electrons_eV": 4.53, "least_unscreened_plasma_energy_over_polarisations_eV": 4.2, "polarisation_of_plasmon_and_onset": "along c", "lowest_plasmon_eV": 10.3, "interband_onset_eV": null, "reflectance_percent": {"450 nm": 33, "550 nm": 38, "633 nm": 42, "650 nm": 43}, "permittivity_at_633_nm": {"ε1": -0.52, "ε2": 8.8}, "dip_in_reflectance": {"wavelength_nm": 440, "reflectance_percent": 33}, "interband_ε2": {"0.5 eV": 78, "0.75 eV": 44, "1 eV": 27, "1.25 eV": 15, "1.5 eV": 10, "2 eV": 8.5, "3 eV": 9.2, "5 eV": 11}, "plasmonic_quality_−ε1/ε2_at_633_nm": 0.06, "colour_CIELAB": {"L*": 68, "a*": 1, "b*": 6, "C*": 6}, "sunlight_absorbed_by_an_opaque_piece_percent": 44, "daylight_through_a_10_nm_film_percent": 45, "width_of_hyperbolic_range_eV": 0.0, "absorption_of_a_small_sphere_in_water_um2_per_um3": {"400 to 700 nm": 20, "700 to 1350 nm": 8.8}, "mean_interband_ε2_from_800_to_2500_nm": 31}, "ground_state": {"method": "r²SCAN", "program": "dft", "energy_above_hull_meV_per_atom": 32, "magnetic_order": "none"}, "notes_on_the_results": {"notes": ["The free electrons' plasma energy is 4.53 eV (4.2 along a, 4.7 along b and 4.7 along c). The plasmon is given for light polarised along c, where the crystal conducts best. That polarisation's ε₁ first rises through zero at 2.38 eV, but with an ε₂ of 9.4 that is too damped to count as a plasmon. The lowest zero that is sharp, or has little loss, is the plasmon at 10.30 eV.", "Up to 8 eV, the mean ε₂ of the transitions between bands has a local peak of 19 at 4.5 eV. For light polarised along c, the ε₂ of the transitions between bands is already over 1 at 0.3 eV, the lowest energy that is looked at, so no onset is given. A clear window, in which it stays under 1 just above the plasmon, is looked for only where the plasmon lies under 5 eV.", "At 633 nm, by axis, ε is 2.9 + 7.5i along a, −2.8 + 8.9i along b and −1.6 + 9.9i along c. Depending on the polarisation, it reflects 32% along a, 48% along b and 46% along c, a contrast of 17 points by the unrounded values.", "Between 0.5 and 5 eV, a small sphere of it in water absorbs with its most prominent peak at 2.60 eV, where its cross-section for each volume is 22 μm² per μm³ and ε is 0.82 + 7.8i for the polarisation that absorbs most. By 5 eV that cross-section has risen further, to 46. The sphere's plasmon needs ε₁ near −3.5 and a small ε₂.", "From 1.76 eV to 2.37 eV, ε₁ is negative for one polarisation and positive for another. But to count as hyperbolic it has to be larger in size than ε₂ in both, and no such range is 0.05 eV wide. Within that stretch it comes nearest at 1.93 eV, where ε is 2.6 + 7.4i along a, −3.3 + 9.1i along b and −1.8 + 9.8i along c."]}, "run_times": {"this_property": ["r²SCAN single point with independent-particle optics (10 atoms, 324 k-points, 179 bands, k·p interpolation between the k-points): 2.7 min on 4 vCPUs (AMD EPYC)."]}}